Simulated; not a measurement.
{"title": "Diffusion of Cd through TiSi, by Si vacancies", "series": ["Cd in silicides, on a non-metal's site", "Guests in TiSi, on the Si site"], "method": "Plane-wave PAW DFT in our DFT code, in a neutral periodic cell of the ideal crystal, of fixed size, at 0 K, with no zero-point energy or spin–orbit coupling. The learned potential PET-MAD-S 1.6 proposed starting structures, and gives none of the values. r²SCAN relaxed them with quicker settings: a 2×2×2 k-mesh, a smearing of 0.2 eV, coarser grids, larger cores for a host's late metals, and plane waves that fade out around 390 eV. r²SCAN's energies are single points at those structures, on a 6×6×5 mesh (interpolated from a coarser one) with that cutoff at 390 eV and a search for lower electronic and magnetic states, and are extrapolated from a smearing of 0.1 eV to none. PBEsol, RPBE and optB86b-vdW gave single points on the coarse mesh, with spin only where r²SCAN has moments and with those structures stretched to each one's own lattice, and take r²SCAN's correction for the mesh.", "search": "The potential found 19 forms and tried 97 paths between them. r²SCAN then made 17 relaxations, screened the saddles that could matter by single points, and made 9 climbing-image elastic bands, from bent starts. No saddle's vibrations were calculated. The search allows one vacancy, within 5.0 Å of the guest, and at most one host atom on a wrong site, so it leaves out clusters of vacancies. This is diffusion through the perfect lattice, while in a real film grain boundaries are often much faster.", "definitions": "The migration barrier is the highest saddle of the lowest path found on which the guest can travel without end, over the defect's lowest form. The pair has to travel as a whole, so the vacancy must also get round the guest, or leave it and come back. A binding energy is positive where the two attract. The activation energies are the highest saddle over the lone guest on its site, with and without the cost of making the vacancy, and hold at low temperature while few guests are paired. But where a vacancy costs less than the binding energy, most guests on these sites are paired in equilibrium, so the one with equilibrium vacancies counts from the pair, and equals the migration barrier. Clusters aren't allowed for. A guest that prefers another sort of site has to pay that difference too. A removed host atom goes to a reservoir at either of two limits. Each is where the host meets that pure element (hexagonal close-packed Ti; diamond-cubic Si) or, if that comes first, where the other element's vacancies cost nothing. Each method has its own limits, which are named as in r²SCAN. These are outer bounds, which ignore antisites, the host's other compounds and any that the guest would form. A relaxation volume is by how much the defect would swell the crystal at a fixed shape (which the bulk modulus also assumes), and directions are on the conventional cell's three axes.", "known_errors": "Against measurements, the main method's activation energies with equilibrium vacancies, taken at a pure element's chemical potential or midway between the two and not at these records' narrower limits, were 51% off on average (2.25 eV, and at worst 101% too high, for Mo in MoSi₂) for 10 cases in TiC, ZrC, NbC, NiAl, MoSi₂, TiSi₂, CoSi₂ and TiN, and 9 were too high. That misses our mark for the values. The other functionals erred alike. The cell's size and the search's limits explain a part. The rest, which wasn't tested, is probably that real samples are off stoichiometry, and diffuse by clusters of defects or along boundaries. So diffusion in a real film may be many decades faster. The barrier wasn't checked apart from the other terms. In tests, a final mesh 1.6 times as dense moved 9 barriers by 0.01 eV on average (0.4% of their size, and 0.03 eV at most), and 21 vacancies' formation energies by 0.03 eV on average (1.4% of their size, and 0.13 eV at most). Cells of twice the size moved 14 barriers by 0.09 eV on average (3.0% of their size, and 0.39 eV at most), and 12 vacancies' formation energies by 0.07 eV on average (2.3% of their size, and 0.29 eV at most). VASP in our DFT code's place moved 7 barriers by 0.01 eV on average (0.3% of their size, and 0.02 eV at most), and 4 vacancies' formation energies by 0.01 eV on average (0.3% of their size, and 0.02 eV at most). The search can miss a lower path or form. Of 53 routes that a test searched again, twice as hard and with other potentials, 4 ended with a saddle or a resting form over 0.1 eV lower, and 2 with one that much higher, by up to 23% of the barrier. Binding energies are less sure in proportion. The denser mesh moved 7 of them by 0.03 eV on average (9% of their size, and 0.06 eV at most), and the larger cells moved 10 by 0.04 eV (10%, and 0.14 eV at most).", "doubts": ["Some of these results are doubtful; see the notes after them."], "host": {"name": "TiSi", "structure": "FeB type", "space_group": "Pnma (62)", "r²SCAN lattice constants, Å": [6.507, 3.631, 4.99], "r²SCAN bulk modulus, GPa": 155, "supercell": "96 sites, at least 11.91 Å from their images", "formation energy, eV per atom": {"r²SCAN": -0.81, "PBEsol": -0.85, "RPBE": -0.74, "optB86b-vdW": -0.77}, "r²SCAN mean Bader charges, e": {"Ti": 1.26, "Si": -1.26}, "r²SCAN chemical potentials, in eV from the pure elements'": {"Ti-rich": {"Ti": 0.0, "Si": -1.61}, "Si-rich": {"Ti": -1.61, "Si": 0.0}}}, "values": {"migration barrier, eV": {"r²SCAN": 3.17, "PBEsol": 3.1, "RPBE": 2.94, "optB86b-vdW": 2.97}, "vacancy's formation energy, eV": {"against pure Si": {"r²SCAN": 2.82, "PBEsol": 3.01, "RPBE": 2.55, "optB86b-vdW": 2.8}, "Ti-rich": {"r²SCAN": 1.21, "PBEsol": 1.3, "RPBE": 1.07, "optB86b-vdW": 1.25}, "Si-rich": {"r²SCAN": 2.82, "PBEsol": 3.01, "RPBE": 2.55, "optB86b-vdW": 2.8}}, "activation energy with equilibrium vacancies, eV": {"Ti-rich": {"r²SCAN": 4.25, "PBEsol": 4.25, "RPBE": 3.85, "optB86b-vdW": 4.1}, "Si-rich": {"r²SCAN": 5.86, "PBEsol": 5.96, "RPBE": 5.33, "optB86b-vdW": 5.64}}, "binding energy of the lowest pair, eV": {"r²SCAN": 0.13, "PBEsol": 0.14, "RPBE": 0.16, "optB86b-vdW": 0.13}, "activation energy at a fixed concentration of vacancies, eV": {"r²SCAN": 3.04, "PBEsol": 2.95, "RPBE": 2.78, "optB86b-vdW": 2.84}, "r²SCAN binding energy of a pair 4.91 Å apart, partly with the quicker settings, eV": -0.05, "the path's highest hop that moves the guest": {"in which": "the guest moves 3.21 Å", "its top over the lowest pair, eV": {"r²SCAN": 2.62, "PBEsol": 2.58, "RPBE": 2.42, "optB86b-vdW": 2.48}}, "directions": "That barrier is for travel along [1 0 0] or any equivalent. A vacancy that goes further than 5.0 Å from the guest wasn't tried, and might open more directions at that barrier.", "migration barrier in all three dimensions (an upper bound), eV": {"r²SCAN": 3.51, "PBEsol": 3.41, "RPBE": 3.28, "optB86b-vdW": 3.29}, "agreement": "r²SCAN, PBEsol, RPBE and optB86b-vdW put the migration barrier from 2.94 to 3.17 eV, a spread of 7% of r²SCAN's value."}, "rates": {"about": "Each is log₁₀ of a rate in s⁻¹, as ν exp(−E/kT) with that functional's energy. ν is 6.8 THz, the frequency in a sine-shaped well of the limiting hop's r²SCAN height, length and mass. That leaves out the entropy and the number of equivalent hops, which can add two or more decades, and an error of 0.1 eV is 0.75 decades at 400 °C.", "one pair's passages over the highest saddle": {"100 °C": {"r²SCAN": -30.0, "PBEsol": -29.0, "RPBE": -26.9, "optB86b-vdW": -27.3}, "400 °C": {"r²SCAN": -10.9, "PBEsol": -10.4, "RPBE": -9.2, "optB86b-vdW": -9.4}, "800 °C": {"r²SCAN": -2.1, "PBEsol": -1.7, "RPBE": -1.0, "optB86b-vdW": -1.1}}}, "the lowest form, in r²SCAN": {"form": "The guest is on a site of Si, 0.33 Å from its centre. Empty site: Si (2.1 Å from the guest).", "guest's nearest atoms' distances, Å": {"Si": [2.52, 3.26], "Ti": [2.63, 2.63, 2.75, 2.78, 2.81, 2.84, 2.85]}, "guest's Bader charge, e": -0.96, "guest's Bader volume, Å³": 23.1, "guest's moment, μB": 0.0, "relaxation volume, Å³": 5.2, "atoms around the guest (x y z from it, Å)": "Si -0.51 -2.09 1.31; Ti -1.45 1.67 -1.42; Ti 2.04 1.66 -0.08; Ti 0.97 -0.37 2.55; Ti -2.46 -0.37 1.24; Ti 0.95 -0.25 -2.63; Ti -1.40 -2.11 -1.29; Ti 1.92 -2.11 -0.05; Si 0.03 3.26 -0.10; Si -3.16 -0.26 -1.20"}, "the highest saddle, in r²SCAN": {"on a hop in which": "an atom of Si moves 3.35 Å", "that atom's nearest atoms' distances, Å": {"Ti": [2.28, 2.28, 2.55, 2.69, 2.81]}, "guest's nearest atoms' distances, Å": {"Si": [2.49, 2.49, 3.19], "Ti": [2.63, 2.68, 2.69, 2.69, 2.7, 2.84, 2.87]}, "guest's Bader charge, e": -0.86, "guest's Bader volume, Å³": 19.4, "guest's moment, μB": 0.0, "relaxation volume, Å³": 14.9, "atoms around the guest (x y z from it, Å)": "Si -0.61 -1.85 1.54; Si -0.62 1.86 1.53; Ti 0.86 -0.48 -2.44; Ti -1.43 1.96 -1.13; Ti 1.84 1.95 0.16; Ti -1.50 -1.92 -1.13; Ti 1.89 -1.92 0.15; Ti 0.82 0.02 2.72; Ti -2.47 0.01 1.46; Si 0.90 1.80 -2.48; Si 3.12 0.07 -1.09; Si -3.20 0.02 -0.98"}, "path": {"about": "Energies here are r²SCAN's with the quicker settings, over form A, which is the lowest with the final ones. These hops can be repeated without end, and each round advances the guest by 3.25 Å along [1 0 0] on average.", "forms": {"A": {"energy, eV": 0.0, "form": "The guest is on a site of Si, 0.33 Å from its centre. Empty site: Si (2.1 Å from the guest)."}, "B": {"energy, eV": 0.08, "form": "The guest is on a site of Si, 0.18 Å from its centre. Empty site: Si (4.8 Å from the guest)."}, "C": {"energy, eV": 0.18, "form": "The guest is on a site of Si, 0.13 Å from its centre. Empty site: Si (3.9 Å from the guest)."}, "D": {"energy, eV": 0.19, "form": "The guest is on a site of Si, 0.12 Å from its centre. Empty site: Si (4.9 Å from the guest)."}, "E": {"energy, eV": 0.33, "form": "The guest is on a site of Si, 0.12 Å from its centre. Empty site: Si (3.4 Å from the guest)."}, "F": {"energy, eV": 0.23, "form": "The guest is on a site of Si, 0.16 Å from its centre. Empty site: Si (3.3 Å from the guest)."}, "G": {"energy, eV": 0.19, "form": "The guest is on a site of Si, 0.14 Å from its centre. Empty site: Si (4.0 Å from the guest)."}}, "hops": [{"from": "B", "to": "C", "in which": "an atom of Si moves 2.21 Å", "top, eV": 1.05}, {"from": "C", "to": "D", "in which": "an atom of Si moves 3.34 Å", "top, eV": 3.14}, {"from": "D", "to": "E", "in which": "an atom of Si moves 2.21 Å", "top, eV": 1.16}, {"from": "E", "to": "F", "in which": "the guest moves 3.21 Å", "top, eV": 2.59}, {"from": "F", "to": "G", "in which": "an atom of Si moves 2.21 Å", "top, eV": 1.09}, {"from": "G", "to": "C", "in which": "an atom of Si moves 3.35 Å", "top, eV": 3.17}, {"from": "C", "to": "B", "in which": "an atom of Si moves 2.21 Å", "top, eV": 1.05}]}, "notes_on_the_results": {"doubts": ["A host atom's hop limits the path, and atoms can take wrong sites well under its top. Cycles with two host atoms on wrong sites weren't tried, so the barrier is an upper bound."]}, "run_times": ["r²SCAN relaxation of the perfect supercell, in our DFT code (96 atoms): 67 s on 16 vCPUs (AMD EPYC).", "r²SCAN single points at the full cutoff, on the fine mesh with a search for lower electronic states, and on the coarse mesh, in our DFT code, 9 runs (95 to 96 atoms): 22 to 42 s each on one H100.", "single points in PBEsol, RPBE, optB86b-vdW, in our DFT code, 4 runs (95 to 96 atoms): 9 to 94 s each on one H100.", "relaxations of a reference crystal or molecule in each functional, in our DFT code, 8 runs (2 to 8 atoms): 5 to 53 s each on 8 vCPUs (AMD EPYC, AMD EPYC 9755, Intel Xeon 6975P-C).", "a search for forms and paths with the learned potential PET-MAD-S 1.6, which only proposes structures (95 atoms): 1,302 s on 8 vCPUs (AMD EPYC).", "a stretch of the search for the lowest path, which is many r²SCAN relaxations and elastic bands, in our DFT code (95 atoms): 182 s on one H100.", "a search for single sites' forms with the learned potential PET-MAD-S 1.6, which only proposes structures, 2 runs (95 to 96 atoms): 66 to 282 s each on 4 vCPUs (AMD EPYC, Intel Xeon).", "r²SCAN relaxations of one site, in our DFT code, 2 runs (95 to 96 atoms): 56 to 70 s each on 8 vCPUs (AMD EPYC, AMD EPYC 9755)."]}